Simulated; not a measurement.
{"formula": "CsCuCo2Cl8", "space_group": "R-3", "property": "magnetic ground state among collinear orders", "method": {"name": "r²SCAN+U+rVV10 (U = 2.3 eV on Co)", "program": "dft", "known_error": "On oxides and halides with a U in our tests, it told rightly whether a magnet has a net moment or is an antiferromagnet in 158 of 184, missed measured ordered moments by 0.3 μB on average, and gave an order to 10 of 11 that really have none. Its competing phases and elements may have used any of our builds. Put on one zero, their energies agreed within 0.13 meV per atom in nine of ten, but about one magnetic run in fifty ended in another state."}, "notes": ["The moments are spins alone, and a site's is that within a sphere whose radius is about 0.4 of its atom's shortest bond.", "A label such as Cl2 counts that element's sites, in the structure's order.", "r²SCAN binds monovalent Cu in halides too weakly against divalent Cu and the metal, by 0.3 to 0.5 eV for each Cu atom in our tests against measurement. So it makes the real CuCl, CuBr and CuI unstable, and halides with less Cu too stable."], "caution": "Some of these results are doubtful; see the notes after them.", "values": {"magnetic_order": "ferrimagnetic", "kind_of_order_is_decided_in_this_method": false, "net_moment_μB_per_formula_unit": 4.0, "magnetisation_T": 0.16, "site_moments_μB": {"Cu": -0.76, "Co": 2.48, "Cl2": -0.09}, "list_of_orders": [{"order": "spins opposed in all of the Co–Cu pairs at 4.06 Å and 1/3 of the Co–Co pairs at 6.15 Å", "energy_meV_per_magnetic_atom": -21}, {"order": "the ground state's order (spins opposed in all of the Co–Cu pairs at 4.06 Å and none of the Co–Co pairs at 6.15 Å)", "energy_meV_per_magnetic_atom": -21}, {"order": "spins opposed in 2/3 of the Co–Cu pairs at 4.06 Å and 5/9 of the Co–Co pairs at 6.15 Å", "energy_meV_per_magnetic_atom": -10.7}, {"order": "parallel spins", "energy_meV_per_magnetic_atom": 0}]}, "structure": {"cell": {"a": 6.166, "c": 26.819}, "sites": [["Cs", "3a", 0, 0, 0], ["Cu", "3b", 0, 0, 0.5], ["Co", "6c", 0, 0, 0.2395], ["Cl", "6c", 0, 0, 0.3218], ["Cl", "18f", 0.0304, 0.3476, 0.1157]], "relaxed_in": "r²SCAN+U+rVV10 (U = 2.3 eV on Co)", "starting_structure": "a calculated one from the Alexandria database"}, "ground_state": {"method": "r²SCAN+U+rVV10", "program": "dft", "energy_above_hull_meV_per_atom": 74}, "notes_on_the_results": {"notes": ["By their coarse meshes of k-points, the list's energies can be several meV off.", "The magnetic order is undecided, since the lowest states are too close to rank with confidence. One of them has opposed spins and no net moment, and the values are for another. Spins are opposed in all of the Co–Cu pairs at 4.06 Å and in none of the Co–Co pairs at 5.29 Å.", "This is the lowest state found from 18 collinear starts. The list's distances and energies, per Cu or Co atom, are from rougher runs with fewer k-points, on the structure relaxed from parallel spins. With the two compared states relaxed and with the full k-points, this state lies 24 meV per Cu or Co atom below parallel spins. The gap depends on the order: in r²SCAN+U+rVV10 and on the same k-points, another state, with opposed spins and no net moment, has a gap that is 0.06 eV wider. The list leaves out further states, from −10.6 up.", "The electrons with a U may settle in several states, and this is the lowest that a search found in this cell.", "The crystal has moments on Cu, which has no U, and in our tests on such compounds so narrow a gap in r²SCAN+U+rVV10 was typically a seventh of HSE06's."]}}